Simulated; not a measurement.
{"molecule": "TeH(iPr)", "what": "The cross section and rate for the ionisation of hydrido(isopropyl)tellurium by electrons, with its polarisability, in the gas", "formula": "C3H8Te", "ligands": {"iPr": "isopropyl"}, "about": "Each species is calculated as one molecule in vacuum, in its lowest form found. Molecules are chosen to fill series, and some have never been made.", "series": ["The ions of MH(iPr), in the gas", "The ions of Te(iPr)X, in the gas", "The ions of TeHX, in the gas", "The ions of TeH₂₋ₙ(iPr)ₙ, in the gas"], "method": {"structure": "The lowest form found of the neutral, a singlet, from starts that the learned potential OrbMol-v2 proposed. It was relaxed in ωB97X-D3(BJ), in PySCF.", "cross_section": "The binary-encounter-Bethe (BEB) model of Kim and Rudd (Phys. Rev. A 50, 3954), a formula with no fitted constant, on the binding and kinetic energies of Hartree–Fock orbitals from PySCF 2.15.1. Those are in def2-TZVP. The level with the largest share (94%) of the orbital that ωB97X-D3(BJ)'s ion lacks is moved to ωB97M-V's vertical ionisation energy, as is any that lies above that, and the others keep Hartree–Fock's energies, which are often too deep. The rates depend strongly on those levels, so they're rougher than the peak. It's the total over all the ions that a collision gives, but leaves out excitation followed by autoionisation. Orbitals of like energies are listed together. Atoms beyond Ne have that basis uncontracted, and SBKJC core potentials, after Huo and Kim (Chem. Phys. Lett. 319, 576). Ionisation from those cores is left out.", "on_G₀W₀'s_levels": "The same sum, on ωB97X-D3(BJ)'s orbitals in that basis, with their binding energies from PySCF's G₀W₀ (density-fitted, by analytic continuation), and with no level moved. Each estimates a band of the photoelectron spectrum, without spin–orbit coupling, though beyond about 20 eV a real band often breaks up into satellites. Levels that DFT puts deeper than 40 eV only keep DFT's energies, and are marked so. A level's make-up is Löwdin's, in the free atoms' orbitals.", "dipole_and_polarisability": "ωB97M-V without its VV10 term, in PySCF, with all electrons in x2c-TZVPPall and diffuse functions. The polarisability is the electronic part alone, from the dipole in small static fields."}, "checks_against_measurements": ["On 13 measured peak cross sections of main-group molecules (etchants, CO2 and halides of Si, Ga, Ge and Sn), BEB on Hartree–Fock's levels is off by a mean of 1.54 Å² (20.6%), and it misses the limits that were set beforehand (20% in values, 50% in their differences, and 85% of those with the right sign). Its mean signed error is -9.8%, and its largest is 3.71 Å². Its differences between related molecules are 38% off, and 10 of the 11 that are clearly not zero have the right sign. On those 13, BEB on G₀W₀'s levels is off by 22.7%, and misses the limits too. On 7 more (alcohols, oxides of nitrogen and C2H2), which are too few to judge, the two are off by 12.5% and 20.6%, or 16.1% and 19.5% with a rough value for SiMe4.", "The rates, and the cross sections away from the peak, aren't checked.", "On 240 measured photoelectron bands up to 20 eV, of 50 small closed-shell molecules with no metal (matched in order), G₀W₀ is off by a mean of 0.24 eV (1.6%) and at most 1.0 eV, which passes the limit of 3% that was set beforehand. On 58 measured first bands of closed shells, many with heavy atoms, G₀W₀ is off by a mean of 0.15 eV (1.3%) and at most 0.5 eV, which passes the limit of 3% that was set beforehand. Radicals' aren't checked.", "On 16 measured polarisabilities (of hydrides, halides, three metallocenes and OsO4), ωB97M-V is off by a mean of 0.31 Å³ (3.6%), which passes the limit of 6% that was set beforehand, as do its trends. It had no case like this one, so this counts as unchecked."], "vertical_ionisation_energy_eV": {"ωB97M-V": 8.13, "PBE0-D3(BJ)": 8.07, "r²SCAN-D4": 8.05, "B2GP-PLYP-D3(BJ)": 8.09, "CCSD(T)": 8.18}, "Hartree–Fock_orbitals_[binding_eV,kinetic_eV,electrons]": [[8.1, 12.1, 2, "moved to the ionisation energy"], [10.4, 21.1, 2], [12.3, 18.2, 2], [13.6, 31.5, 4], [14.9, 27.0, 2], [15.6, 27.7, 2], [16.3, 23.5, 2], [17.2, 25.0, 2], [20.6, 23.6, 2], [22.9, 21.4, 2], [25.7, 35.1, 2], [29.3, 33.7, 2], [305.8, 435.9, 6]], "BEB_cross_section_Å²": {"10 eV": 0.684, "12 eV": 1.59, "15 eV": 3.23, "20 eV": 6.31, "30 eV": 10.5, "50 eV": 13.4, "70 eV": 13.7, "100 eV": 12.9, "200 eV": 9.78, "500 eV": 5.54, "1000 eV": 3.31}, "its_peak": {"eV": 64, "Å²": 13.7}, "BEB_rate_coefficient_for_Maxwellian_electrons_m³_per_s": {"kT = 2 eV": {"value": 8.3e-16, "with_the_methods'_highest_and_lowest_ionisation_energies": [8.1e-16, 8.7e-16]}, "kT = 3 eV": {"value": 4.9e-15, "with_the_methods'_highest_and_lowest_ionisation_energies": [4.9e-15, 5.1e-15]}, "kT = 5 eV": {"value": 2.5e-14, "with_the_methods'_highest_and_lowest_ionisation_energies": [2.5e-14, 2.6e-14]}, "kT = 10 eV": {"value": 1.1e-13, "with_the_methods'_highest_and_lowest_ionisation_energies": [1.1e-13, 1.1e-13]}}, "on_G₀W₀'s_levels": {"G₀W₀_levels_[binding_eV,kinetic_eV,electrons,make-up]": [[8.0, 12.6, 2, "97% Te 5p"], [10.2, 22.4, 2, "46% Te 5p, 34% C 2p"], [11.9, 19.1, 2, "38% Te 5p, 37% H 1s"], [12.7, 30.2, 2, "57% C 2p, 39% H 1s"], [12.7, 33.2, 2, "70% C 2p, 27% H 1s"], [14.1, 27.4, 2, "59% C 2p, 37% H 1s"], [14.6, 28.0, 2, "68% C 2p, 25% H 1s"], [15.3, 23.9, 2, "58% C 2p, 30% H 1s"], [15.9, 25.2, 2, "66% C 2p, 26% H 1s"], [18.6, 28.8, 2, "30% H 1s, 27% C 2p"], [20.3, 17.7, 2, "48% Te 5s"], [22.7, 36.0, 2, "48% C 2s, 33% H 1s"], [25.3, 33.9, 2, "62% C 2s, 22% H 1s"], [279.8, 435.5, 6, "99% C 1s", "DFT's"]], "BEB_cross_section_Å²": {"10 eV": 0.734, "12 eV": 1.69, "15 eV": 3.64, "20 eV": 7.12, "30 eV": 11.7, "50 eV": 14.8, "70 eV": 15.0, "100 eV": 14.0, "200 eV": 10.6, "500 eV": 5.97, "1000 eV": 3.56}, "its_peak": {"eV": 62, "Å²": 15.0}, "BEB_rate_coefficient_for_Maxwellian_electrons_m³_per_s": {"kT = 2 eV": 9.2e-16, "kT = 3 eV": 5.5e-15, "kT = 5 eV": 2.8e-14, "kT = 10 eV": 1.2e-13}, "agreement": "Its first level, at 8.03 eV, is 1% below ωB97M-V's vertical ionisation energy without its spin–orbit shift. Its peak is 10% above that on Hartree–Fock's levels, and its rate at kT = 3 eV is 12% above theirs."}, "in_ωB97M-V": {"dipole_moment_D": 1.49, "mean_polarisability_Å³": 12.1}, "atoms_in_ωB97X-D3(BJ)_Å": "Te 0.000 0.000 0.000; H -1.233 -0.771 -0.782; C 1.042 -0.038 -2.869; C 1.468 -0.502 -1.485; C 2.786 0.124 -1.046; H 0.914 1.047 -2.891; H 0.099 -0.495 -3.176; H 1.806 -0.308 -3.607; H 1.554 -1.589 -1.462; H 3.097 -0.230 -0.060; H 2.707 1.215 -1.010; H 3.576 -0.128 -1.760", "run_times": ["ωB97X-D3(BJ) relaxations of a neutral species, with its vibrations, and its single points in four functionals and with spin–orbit coupling, and its ions at that structure, its Hartree–Fock orbitals and its dipole in small fields, in PySCF (12 atoms): 620 s on 4 vCPUs (AMD EPYC).", "ωB97X-D3(BJ) single points of a neutral and its cation, with the neutral's Hartree–Fock orbitals and G0W0 levels, in PySCF (12 atoms): 44 s on 4 vCPUs (AMD EPYC)."]}